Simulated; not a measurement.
{"formula": "TlCdMoF7", "space_group": "Cmcm", "property": "magnetic ground state among collinear orders", "method": {"name": "r²SCAN+U (U = 2.7 eV on Mo)", "program": "dft", "known_error": "On oxides and halides with a U in our tests, it told rightly whether a magnet has a net moment or is an antiferromagnet in 158 of 184, missed measured ordered moments by 0.3 μB on average, and gave an order to 10 of 11 that really have none. Its competing phases and elements may have used any of our builds. Put on one zero, their energies agreed within 0.13 meV per atom in nine of ten, but about one magnetic run in fifty ended in another state."}, "notes": ["The moments are spins alone, and a site's is that within a sphere whose radius is about 0.4 of its atom's shortest bond. That holds only a third to three quarters of a 4d or 5d ion's spin.", "A label such as F2 counts that element's sites, in the structure's order.", "The values with spin–orbit coupling rest on a further run, with no atom moved and the spins started along c. All the others leave it out.", "The gap in r²SCAN+U may be too narrow, but a U on Mo or W can also open a gap in a crystal that is really a metal."], "caution": "Some of these results are doubtful; see the notes after them.", "structure": {"cell": {"a": 6.756, "b": 10.905, "c": 8.46}, "sites": [["Tl", "4a", 0, 0, 0], ["Cd", "4c", 0, 0.3095, 0.25], ["Mo", "4c", 0, 0.6956, 0.25], ["F", "4c", 0, 0.5144, 0.25], ["F", "8f", 0, 0.298, 0.5118], ["F", "8g", 0.1731, 0.8488, 0.25], ["F", "8g", 0.2109, 0.1428, 0.25]], "relaxed_in": "r²SCAN+U (U = 2.7 eV on Mo)", "starting_structure": "a calculated one from the Open Quantum Materials Database"}, "values": {"magnetic_order": "ferromagnetic", "kind_of_order_is_decided_in_this_method": false, "net_moment_μB_per_formula_unit": 2.0, "magnetisation_T": 0.15, "site_moments_μB": {"Mo": 1.15, "F2": 0.05}, "with_spin_orbit": {"sizes_of_spin_moments_μB": {"Mo": 1.15}, "net_spin_moment_μB_per_formula_unit": 2.0}, "without_it_on_the_same_k_points": {"sizes_of_spin_moments_μB": {"Mo": 1.15}, "net_spin_moment_μB_per_formula_unit": 2.0}}, "ground_state": {"method": "r²SCAN+U", "program": "dft", "energy_above_hull_meV_per_atom": 0}, "notes_on_the_results": {"notes": ["The lowest orders that were compared lie within 1 meV per magnetic atom of each other, so in this method the crystal would order only below about 10 K, if at all, unless other pairs of spins couple more strongly.", "The magnetic order is undecided, since the lowest states are too close to rank with confidence. One of them has opposed spins and no net moment, and the values are for another.", "This is the lowest state found from ten collinear starts. With the full k-points, and relaxed only where that promised a gain, the best other state, in which the share of Mo–Mo pairs that are opposed is none at 5.54 Å, all at 6.01 Å and all at 6.41 Å, lies within 0.1 meV per Mo of it. The gap depends on the order: in r²SCAN+U and on the same k-points, another state, with opposed spins and no net moment, has a gap that is 0.16 eV wider.", "The electrons with a U may settle in several states, and this is the lowest that a search found in this cell."]}}